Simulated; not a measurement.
{"formula": "BaSr5O6", "space_group": "C2/m", "property": "electronic permittivity and Born charges", "method": {"name": "HSE06 perturbation theory, with the ions held, on the structure from r²SCAN", "program": "dft", "known_error": "In our tests of HSE06 on 19 crystals without moments, the electronic permittivity was typically 2% from the measured one, and at worst 35% too low."}, "notes": ["The indices and the reflectance, at normal incidence, hold well below the gap and above the vibrations, and the polarisability is by Clausius and Mossotti's relation. A single permittivity is a mean over directions, and the single index and the reflectance follow from the mean electronic permittivity. The principal indices are listed lowest first, and the birefringence is their spread.", "Tensors have x along a and y in the plane of a and b, and a Born tensor is that of the atom at its site's listed position, with a row for each direction of the field. An element's sites are numbered in the structure's order.", "The structure's stability wasn't tested in HSE06.", "The remaining notes are on the crystal's structure and ground state.", "The gap in r²SCAN is typically 20 to 30% too narrow, by our tests."], "structure": {"cell": {"a": 6.405, "b": 11.094, "c": 6.397, "beta": 109.5}, "sites": [["Ba", "2a", 0, 0, 0], ["Sr", "2d", 0, 0.5, 0.5], ["Sr", "4g", 0, 0.3335, 0], ["Sr", "4h", 0, 0.1682, 0.5], ["O", "4i", 0.2595, 0, 0.7438], ["O", "8j", 0.2426, 0.3275, 0.7458]], "relaxed_in": "r²SCAN", "starting_structure": "a calculated one from the Alexandria database"}, "values": {"electronic_permittivity": 3.43, "refractive_index": 1.85, "principal_refractive_indices": [1.851, 1.852, 1.852], "birefringence": 0.001, "reflectance_below_the_gap": 0.089, "electronic_polarisability_Å3_per_formula_unit": 22.9, "electronic_permittivity_tensor": [[3.43, 0, 0], [0, 3.43, 0], [0, 0, 3.43]], "born_charges_e": [{"site": "Ba", "mean": 2.66, "tensor": [[2.68, 0, 0], [0, 2.7, 0], [0, 0, 2.61]]}, {"site": "Sr1", "mean": 2.41, "tensor": [[2.43, 0, -0.07], [0, 2.37, 0], [-0.07, 0, 2.43]]}, {"site": "Sr2", "mean": 2.39, "tensor": [[2.4, 0, 0], [0, 2.39, 0], [0, 0, 2.37]]}, {"site": "Sr3", "mean": 2.41, "tensor": [[2.38, 0, 0.04], [0, 2.41, 0], [0.04, 0, 2.43]]}, {"site": "O1", "mean": -2.45, "tensor": [[-2.56, 0, 0.14], [0, -2.35, 0], [0.14, 0, -2.46]]}, {"site": "O2", "mean": -2.44, "tensor": [[-2.39, -0.1, -0.07], [-0.08, -2.49, -0.12], [-0.07, -0.12, -2.43]]}]}, "ground_state": {"method": "r²SCAN", "program": "dft", "energy_above_hull_meV_per_atom": 16, "magnetic_order": "none"}, "run_times": {"this_property": ["HSE06 single point (12 atoms, 18 k-points): 10 s on 16 vCPUs (AMD EPYC).", "HSE06 DFPT permittivity and Born charges with their ground state (12 atoms, 18 k-points, 4×4×4 k-mesh for the field's response in a reduced basis, 96-point k-mesh for the sum of the electric susceptibility, 2×2×2 k-mesh for the exact exchange in that response): 15 min on 16 vCPUs (AMD EPYC).", "Together these used 4.2 vCPU-hours."]}}